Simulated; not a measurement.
{"formula": "SiC", "space_group": "F-43m", "property": "a dopant's or impurity's charge states, levels and formation energy", "of": {"defect": "Pt on C's site"}, "series": ["Guests on C's site in SiC (F-43m)", "Pt on C's site in different crystals"], "results": {"r²SCAN": {"method": {"name": "r²SCAN supercell at one k-point, searched from several starting structures in PBEsol, corrected for its size, and set against HSE06's band edges, with the energies of the states that are stable or nearly so from a larger supercell of 144 atoms", "program": "VASP 6.6.1 for the supercells and the alignment of the band edges, and our DFT code for the host's permittivities, gap in HSE06 and competing phases, with our own scripts for the search, the relaxations and the size correction", "known_error": "As it's run here, against 33 measured levels of 4d and 5d metals on a site (21 in Si or Ge), this method was 0.18 eV off on average, or 14% of the gap (35% at worst), and mostly too high, where guessing mid-gap is 26% off. Any that it didn't find in the gap (5) count as at its edge. That passed our mark. The tests of the method as it's run here weren't blind: the calculation, and our rules for which values count, were refined after results on those cases had been seen, though nothing was fitted to them. Formation energies were checked only for 8 interstitial 3d metals in Si, and were 0.43 eV (16%) from measured ones on average, and mostly too low.", "formation_energies": "They are VASP's, all lowered by 0.07 eV, which is our DFT code's difference from it on single points at a charge of +2, each with its own elements. That is because VASP's PAW files here are lighter."}, "values": {"host_band_gap_in_HSE06_eV": 2.23, "stable_charges": [2, 1, 0], "transition_levels": [{"charges": "+2/+1", "above_valence_band_eV": 1.89, "below_conduction_band_eV": 0.33}, {"charges": "+1/0", "above_valence_band_eV": 2.13, "below_conduction_band_eV": 0.09}], "formation_energy_with_fermi_level_at_valence_band_top_eV": {"+2": 1.43, "+1": 3.33, "0": 5.46, "-1": 8.56}, "formation_energy_with_fermi_level_in_mid_gap_eV": 3.66, "growth_for_these_energies": {"favours_the_defect": "most", "chemical_potentials_from_elements_at_0_K_eV": {"Pt": -0.93, "C": -0.14}, "in_equilibrium_with": ["solid PtSi from the Materials Project"]}, "unpaired_electrons": {"+2": 0, "+1": 1, "0": 0}}, "bader_charges": {"method": "Bader's partition of r²SCAN's density in our DFT code, on VASP's structures and spins, in units of e. They are usually much smaller than formal charges.", "by_the_cell's_charge": {"+2": {"guest": -1.78, "atom_that_it_replaces": -2.89, "nearest_neighbours": [{"element": "Si", "count": 4, "mean_charge": 2.82, "in_the_perfect_crystal": 2.89}]}, "+1": {"guest": -1.82, "atom_that_it_replaces": -2.89, "nearest_neighbours": [{"element": "Si", "count": 4, "mean_charge": 2.74, "in_the_perfect_crystal": 2.89}]}, "0": {"guest": -1.82, "atom_that_it_replaces": -2.89, "nearest_neighbours": [{"element": "Si", "count": 4, "mean_charge": 2.61, "in_the_perfect_crystal": 2.89}]}}}, "second_code": {"method": "Our DFT code repeated the stable states in r²SCAN as single points on VASP's structures and spins, with its own PAW files and its own energies of the elements. It then searched each for a lower electronic state, with the spin free and the atoms held. The structures, the band edges, any change in a larger supercell and any hydrogen-like estimate are taken from the first calculation, so those aren't checked.", "levels_above_valence_band": {"(+2/+1)": {"VASP_eV": 1.89, "dft_eV": 1.92, "difference_as_percent_of_the_gap": 0.9}, "(+1/0)": {"VASP_eV": 2.13, "dft_eV": 2.14, "difference_as_percent_of_the_gap": 0.2}}, "formation_energy_from_the_elements_in_mid_gap": {"VASP_eV": 2.94, "dft_eV": 2.87, "difference_as_percent": -2.5}, "search_by_charge": {"+2": "It found no state more than 0.05 eV lower.", "+1": "It found no state more than 0.05 eV lower.", "0": "It found no state more than 0.05 eV lower."}}, "g0w0": {"method": "Our DFT code ran G₀W₀ from r²SCAN, without spin–orbit coupling, on the host's own cell, with a k-mesh of 6×6×6, and on the defect's closed shells, with the supercell's 72 sites and one k-point. A closed shell's quasiparticle gives the level with the atoms held, and our own code corrects that for the cell's size, taking its charge as a point. VASP's energy of the relaxation that follows is added where an electron leaves, and subtracted where one arrives. A level that takes several electrons at once is the mean of its steps. These levels weren't converged in the cell's size or checked against measurements, and a d or f level can depend strongly on the functional from which G₀W₀ starts.", "host's_gap_eV": 2.59, "levels": {"(+2/+1)": {"r²SCAN's_level_as_percent_of_HSE06's_gap": 85, "G₀W₀'s_level_above_its_valence_band_eV": 1.89, "as_percent_of_its_gap": 73, "steps": [{"from_charge": 2, "to_charge": 1, "G₀W₀'s_level_with_the_atoms_held_eV": 2.06, "r²SCAN's_relaxation_energy_eV": 0.3, "change_in_a_larger_supercell_eV": 0.12}]}, "(+1/0)": {"r²SCAN's_level_as_percent_of_HSE06's_gap": 96, "G₀W₀'s_level_above_its_valence_band_eV": 2.16, "as_percent_of_its_gap": 83, "steps": [{"from_charge": 0, "to_charge": 1, "G₀W₀'s_level_with_the_atoms_held_eV": 1.79, "r²SCAN's_relaxation_energy_eV": 0.3, "change_in_a_larger_supercell_eV": 0.07}]}}}}, "HSE06": {"method": {"name": "HSE06 supercell at one k-point, with the atoms relaxed from where r²SCAN left them after a search in PBEsol, and corrected for its size, with r²SCAN's changes of energy in a larger supercell of 144 atoms", "program": "Our DFT code, after the semilocal runs in VASP 6.6.1, with our own scripts for the search, the relaxations and the size correction", "known_error": "As it's run here, against 33 measured levels of 4d and 5d metals on a site (21 in Si or Ge), this method was 0.12 eV off on average, or 10% of the gap (32% at worst), and mostly too high, where guessing mid-gap is 26% off. Any that it didn't find in the gap (6) count as at its edge. That passed our mark. The tests of the method as it's run here weren't blind: the calculation, and our rules for which values count, were refined after results on those cases had been seen, though nothing was fitted to them."}, "values": {"host_band_gap_eV": 2.23, "stable_charges": [2, 1, 0], "transition_levels": [{"charges": "+2/+1", "above_valence_band_eV": 1.82, "below_conduction_band_eV": 0.4}, {"charges": "+1/0", "above_valence_band_eV": 2.02, "below_conduction_band_eV": 0.21}]}}, "DD-RSH-CAM": {"method": {"name": "DD-RSH-CAM supercell at one k-point, with the atoms relaxed from where r²SCAN left them after a search in PBEsol, and corrected for its size, with r²SCAN's changes of energy in a larger supercell of 144 atoms", "program": "Our DFT code, after the semilocal runs in VASP 6.6.1, with our own scripts for the search, the relaxations and the size correction", "known_error": "As it's run here, against 31 measured levels of 4d and 5d metals on a site (21 in Si or Ge), this method was 0.17 eV off on average, or 13% of the gap (32% at worst), and mostly too high, where guessing mid-gap is 25% off. Any that it didn't find in the gap (6) count as at its edge. That passed our mark. It gave no value for 2 more. The tests of the method as it's run here weren't blind: the calculation, and our rules for which values count, were refined after results on those cases had been seen, though nothing was fitted to them."}, "values": {"host_band_gap_eV": 2.44, "stable_charges": [2, 1, 0], "transition_levels": [{"charges": "+2/+1", "above_valence_band_eV": 1.97, "below_conduction_band_eV": 0.48}, {"charges": "+1/0", "above_valence_band_eV": 2.16, "below_conduction_band_eV": 0.29}], "capture_of_a_carrier": {"charge_before": 1, "captures": "hole", "zero_phonon_line_eV": 1.97, "relaxation_energy_eV": 0.38, "mean_phonon_energy_meV": 56, "huang_rhys_factor": null, "classical_barrier_to_nonradiative_capture_eV": 1.64, "emission_peak_if_radiative_eV": 1.58, "emission_width_at_300_K_eV": 0.39}}}}, "formation_energy_from_the_elements_in_mid_gap": {"about": "The guest comes from its element at 0 K, and any atom that it replaces returns to its own, so no compound limits their chemical potentials. The Fermi level is in the middle of HSE06's gap, and each method has its own lowest charge there. The elements have r²SCAN's structures and magnetic orders in each method, but for weak moments and moves worth under 0.05 eV, and any change that r²SCAN found in a larger supercell is added in each. Unless it's noted otherwise, the r²SCAN and rev-vdW-DF2 values are VASP's, shifted by our DFT code's difference from it on single points in r²SCAN. The HSE06 value comes from the same code and supercells as its levels, with no dispersion forces. The rev-vdW-DF2 value comes from single points in VASP on r²SCAN's structures and spins, at each charge within 0.5 eV of the lowest in r²SCAN. HSE06's and rev-vdW-DF2's formation energies haven't been checked against measurements. HSE06's value rests on elemental Pt, and a hybrid is poorly suited to a metal with partly filled d bands.", "r²SCAN": {"program": "VASP, shifted towards our DFT code", "charge": 2, "energy_eV": 2.87}, "HSE06": {"program": "our DFT code", "charge": 2, "energy_eV": 2.97, "by_charge_with_fermi_level_at_valence_band_top_eV": {"+2": 0.74, "+1": 2.57, "0": 4.59}}, "rev-vdW-DF2": {"program": "VASP, shifted towards our DFT code", "charge": 2, "energy_eV": 3.02}, "agreement": {"on_the_sign": "they agree", "spread_eV": 0.15, "spread_as_percent_of_the_mean_size": 5}}, "explaining_quantities": {"about": "These are for the first supercell, and the charges that came out stable, except those whose energy is only an estimate. Each functional relaxes from the last one's structure, and stops once it's predicted to gain under 8 meV more (16 in r²SCAN, after its first step), so distances may be a few hundredths of an Å off its own minimum, or still the last one's. One k-point can split bonds that should be equal, by as much as 6% for a soft centre in a narrow gap, and so a splitting of that size doesn't show a real distortion. A guest's move off its site may be false too. Orbitals are Kohn–Sham ones at the supercell's one k-point, which misses the band edges, and count from that functional's own valence-band top with no correction for the cell's charge, so they aren't transition levels. The nearest atoms needn't all be bonded.", "host_band_edges_on_r²SCAN's_structure_with_the_mean_potentials_aligned": {"r²SCAN": {"valence_band_top_eV": 0.0, "conduction_band_bottom_eV": 1.72}, "HSE06": {"valence_band_top_eV": -0.49, "conduction_band_bottom_eV": 1.74}}, "host_static_permittivity_in_r²SCAN_principal_values": [9.9, 9.9, 9.9], "r²SCAN": {"moments_and_shares": "within VASP's atomic spheres", "nearest_atoms_of_the_replaced_atom_Å": {"Si": [1.89, 1.89, 1.89, 1.89]}, "by_charge": {"+2": {"nearest_atoms_Å": {"Si": [2.21, 2.22, 2.22, 2.23]}, "guest_off_its_site_Å": 0.01, "largest_move_of_a_host_atom_Å": 0.34, "the_cell's_moment_μB": 0, "highest_filled_orbital": {"eV": -0.35, "percent_on_the_guest": 2}, "lowest_empty_orbital": {"eV": 1.98, "percent_on_the_guest": 29}}, "+1": {"nearest_atoms_Å": {"Si": [2.24, 2.24, 2.24, 2.26]}, "guest_off_its_site_Å": 0.24, "largest_move_of_a_host_atom_Å": 0.61, "the_cell's_moment_μB": 1, "moment_on_the_guest_μB": 0.06, "highest_filled_orbital": {"eV": 1.42, "percent_on_the_guest": 18}, "lowest_empty_orbital": {"eV": 2.0, "percent_on_the_guest": 22}}, "0": {"nearest_atoms_Å": {"Si": [2.24, 2.24, 2.24, 2.31]}, "guest_off_its_site_Å": 0.39, "largest_move_of_a_host_atom_Å": 0.81, "the_cell's_moment_μB": 0, "highest_filled_orbital": {"eV": 1.44, "percent_on_the_guest": 10}, "lowest_empty_orbital": {"eV": 2.51, "percent_on_the_guest": 22}}}}, "HSE06": {"moments_and_shares": "Hirshfeld's and Voronoi's, in our DFT code", "nearest_atoms_of_the_replaced_atom_Å": {"Si": [1.89, 1.89, 1.89, 1.89]}, "by_charge": {"+2": {"nearest_atoms_Å": {"Si": [2.23, 2.23, 2.23, 2.24]}, "guest_off_its_site_Å": 0.0, "largest_move_of_a_host_atom_Å": 0.35, "the_cell's_moment_μB": 0, "highest_filled_orbital": {"eV": -0.35, "percent_on_the_guest": 1}, "lowest_empty_orbital": {"eV": 2.53, "percent_on_the_guest": 10}}, "+1": {"nearest_atoms_Å": {"Si": [2.24, 2.24, 2.25, 2.25]}, "guest_off_its_site_Å": 0.26, "largest_move_of_a_host_atom_Å": 0.63, "the_cell's_moment_μB": 1, "moment_on_the_guest_μB": 0.08, "highest_filled_orbital": {"eV": 1.72, "percent_on_the_guest": 8}, "lowest_empty_orbital": {"eV": 2.53, "percent_on_the_guest": 8}}, "0": {"nearest_atoms_Å": {"Si": [2.25, 2.25, 2.26, 2.29], "C": [2.79]}, "guest_off_its_site_Å": 0.43, "largest_move_of_a_host_atom_Å": 0.84, "the_cell's_moment_μB": 0, "highest_filled_orbital": {"eV": 1.67, "percent_on_the_guest": 4}, "lowest_empty_orbital": {"eV": 3.05, "percent_on_the_guest": 6}}}}, "DD-RSH-CAM": {"moments_and_shares": "Hirshfeld's and Voronoi's, in our DFT code", "nearest_atoms_of_the_replaced_atom_Å": {"Si": [1.89, 1.89, 1.89, 1.89]}, "by_charge": {"+2": {"nearest_atoms_Å": {"Si": [2.23, 2.23, 2.23, 2.24]}, "guest_off_its_site_Å": 0.0, "largest_move_of_a_host_atom_Å": 0.35, "the_cell's_moment_μB": 0, "highest_filled_orbital": {"eV": -0.36, "percent_on_the_guest": 1}, "lowest_empty_orbital": {"eV": 2.8, "percent_on_the_guest": 8}}, "+1": {"nearest_atoms_Å": {"Si": [2.24, 2.24, 2.24, 2.26]}, "guest_off_its_site_Å": 0.25, "largest_move_of_a_host_atom_Å": 0.62, "the_cell's_moment_μB": 1, "moment_on_the_guest_μB": 0.07, "highest_filled_orbital": {"eV": 1.72, "percent_on_the_guest": 7}, "lowest_empty_orbital": {"eV": 2.8, "percent_on_the_guest": 7}}, "0": {"nearest_atoms_Å": {"Si": [2.25, 2.25, 2.26, 2.3], "C": [2.8]}, "guest_off_its_site_Å": 0.42, "largest_move_of_a_host_atom_Å": 0.83, "the_cell's_moment_μB": 0, "highest_filled_orbital": {"eV": 1.67, "percent_on_the_guest": 4}, "lowest_empty_orbital": {"eV": 3.29, "percent_on_the_guest": 5}}}}}, "structure": {"host": {"relaxed_in": "r²SCAN", "relaxed_by": "our DFT code", "cell": {"a": 4.357}, "sites": [["Si", "4a", 0, 0, 0], ["C", "4c", 0.25, 0.25, 0.25]], "starting_structure": "a measured one from the Crystallography Open Database"}, "defect_in_r²SCAN": {"supercell_vectors_Å": [[0.0, -4.357, 8.713], [8.713, 0.0, 4.357], [-4.357, 8.713, 0.0]], "the_16_nearest_atoms_from_the_guest_by_charge_Å": {"+2": [["Si", 1.28, -1.27, 1.28], ["Si", -1.29, -1.27, -1.29], ["Si", -1.28, 1.29, 1.28], ["Si", 1.28, 1.29, -1.29], ["C", -0.01, -2.2, 2.21], ["C", 2.21, -2.21, -0.01], ["C", -2.22, -2.2, 0.0], ["C", 0.0, -2.21, -2.21], ["C", -2.21, 0.01, 2.21], ["C", 2.21, 0.0, -2.22], ["C", 2.22, 0.02, 2.21], ["C", 0.01, 2.22, 2.21], ["C", 2.21, 2.22, 0.0], ["C", -2.22, 2.23, -0.01], ["C", -2.22, 0.01, -2.22], ["C", -0.01, 2.22, -2.22]], "+1": [["Si", 1.39, 1.07, -1.39], ["Si", -1.09, -1.39, -1.37], ["Si", 1.38, -1.39, 1.08], ["Si", -1.32, 1.28, 1.31], ["C", 0.17, 2.08, 2.1], ["C", -2.11, 2.09, -0.17], ["C", -2.11, -0.18, 2.11], ["C", 2.35, 2.05, -0.13], ["C", 0.13, 2.06, -2.35], ["C", 2.35, -0.15, 2.07], ["C", -2.08, -0.15, -2.34], ["C", 0.13, -2.36, 2.07], ["C", -2.08, -2.35, -0.13], ["C", 0.13, -2.36, -2.34], ["C", 2.36, -0.16, -2.36], ["C", 2.35, -2.37, -0.15]], "0": [["Si", 1.42, -1.44, 0.96], ["Si", -0.98, -1.43, -1.42], ["Si", 1.43, 0.95, -1.45], ["Si", -1.35, 1.31, 1.34], ["C", 0.28, 1.98, 1.99], ["C", -2.02, 1.99, -0.29], ["C", -2.04, -0.3, 2.02], ["C", 2.43, 1.96, -0.23], ["C", 2.43, -0.25, 1.97], ["C", 0.21, 1.96, -2.45], ["C", 0.21, -2.44, 1.98], ["C", -1.99, -0.24, -2.43], ["C", -2.0, -2.44, -0.23], ["Si", 1.32, 3.03, 0.86], ["Si", 1.32, 0.85, 3.05], ["Si", -0.88, 3.04, -1.33]]}}}, "notes": {"on all the methods": ["Charges from +2 to −2 were calculated, in a supercell of 72 atoms whose images lie 9.7 Å apart. There, at one mean-value k-point, away from Γ, VASP relaxed 48 defect structures with PBEsol, and then, with r²SCAN, the best at each charge that the defect held. A relaxation stops, often at its first step in the second functional, once it is predicted to gain under 4 meV more in the first or 8 meV in the second (16 after its first step), and that gain is counted. One that runs out of steps may have up to 50 meV left. The size correction (after Kumagai and Oba) uses a static permittivity of 9.9. Of the structures in PBEsol, 28 began from random distortions, at charges of +2, +1 and 0. Where PBEsol left other forms near the best there, the lowest few were relaxed in r²SCAN too. That stage found no clearly lower state that is counted.", "An electron that might trap itself beside it wasn't sought.", "Only the nearest neighbours are listed, so longer bonds may be left out.", "Every value leaves out spin–orbit coupling, which in r²SCAN hardly changes the host's gap. It is strong in the 5d shell of Pt, so any level or spin that involves that shell is less sure.", "The host was relaxed with its symmetry kept. On a coarser k-mesh that both codes took, VASP's gap with the supercell's PAW files differs from our DFT code's in HSE06 by +0.004 eV (+0.2%), and in DD-RSH-CAM by +0.025 eV (+1.0%).", "DD-RSH-CAM's share of exact exchange comes from the electronic permittivity in r²SCAN, and wasn't made self-consistent.", "The search can still miss a lower structure. In 91 settled defects of a random sample, twelve further random starting structures at each charge that they held lowered the least energy at some Fermi level by over 0.1 eV in 11, in r²SCAN's first supercell. The median of those falls was 0.4 eV (17% of the gap), and the largest 1.9 eV. Counting unstable charges too, 27 of 424 states fell by over 0.1 eV. This record's values include no such further random structures.", "To scale any error here, 0.1 eV is 4.5% of this crystal's gap in HSE06. The tests and other runs of ours that the methods' notes cite mostly used earlier builds of the programs."], "on r²SCAN": ["Aligned by the mean electrostatic potential, HSE06's valence-band top lies 0.49 eV below r²SCAN's, and its conduction-band bottom 0.01 eV above r²SCAN's, whose gap is 1.72 eV with the supercell's settings. Unless it is said below, a deep level stays put while those edges move, so its depth changes by that edge's shift.", "With r²SCAN, VASP also relaxed the states that are stable or nearly so in a larger supercell, of 144 atoms whose images lie 12.7 Å apart, and corrected them likewise. That changed their energies by −0.11 eV at +2, +0.02 eV at +1 and +0.09 eV at 0. The results include those changes, while the structures and the relaxation that follows a capture are the first cell's. Any other charge takes the change of the nearest one that was repeated. Counting from the valence-band top, the first cell alone gave (+2/+1) at 1.77 eV; (+1/0) at 2.06 eV. A still larger cell might move (+2/+1) and the formation energy by up to as much again, either way.", "Of that relaxation, 0.06 eV is the correction for the cell's size, mostly for the ions' polarisation beyond it. The motion and its forces are only those within the cell. By the forces that set off that motion, the phonons' mean energy is 58 meV. That makes the band 0.38 eV wide at half its height in the cold, and 0.42 eV at 300 K. The two states' parabolas cross 1.2 eV up, which is the classical barrier to capture without light. Any error in HSE06's gap passes into these energies. Stiff modes rule the phonons' mean energy, and far softer ones the atoms' motion, so that Huang–Rhys factor can't be trusted. This isn't the light of a transition within Pt's own d or f shells, which wasn't calculated. In our tests of an earlier version of this method in GaN, emission peaks were 0.15 to 0.9 eV too low, or 4 to 26% of its gap.", "Where Pt has a partly filled d or f shell, its levels are less sure, since r²SCAN misplaces such a shell.", "With the Fermi level at the valence-band top, the formation energy is 12.01 eV at a charge of −2. By these runs that charge is never stable, and in a larger cell the defect may not keep it.", "The supercell's shape and volume were held, and the strain around this Pt reaches its images, so the formation energies may be too high or too low.", "At a charge of −1, where it isn't stable, the last carriers may be the band's own, which only so small a cell holds near the defect. The charge +1 is stable by only 0.12 eV, which is within this method's error, so it may not be stable at all.", "The chemical potentials rest on energies at 0 K in r²SCAN, by our DFT code, of the elements, the host and any competing phases, each relaxed within its symmetry and searched for lower magnetic states in small cells. Those phases were picked from lists of known and predicted crystals by earlier calculations and learned potentials' estimates, so one may have been missed. Unmeasured cells that seem to be only the host with a little of the guest weren't counted.", "The formation energy depends only on the difference between the two chemical potentials, and other pairs may give the same."], "on HSE06": ["Our DFT code then relaxed the perfect cell and five of the defect's structures in HSE06, on the same lattice. The perfect cell's atoms hardly moved. The valence-band top is the perfect cell's highest level, moved by HSE06's step from its k-point to the true top, and the gap of 2.2 eV is HSE06's by our DFT code.", "At each structure's end our DFT code searched for a lower electronic state, with the net spin free. The atoms were held in that search, so it can miss a state that is lower only once they have moved. For the states that count it found none more than 0.03 eV lower.", "With r²SCAN, VASP also relaxed the states that are stable or nearly so in a larger supercell, of 144 atoms whose images lie 12.7 Å apart, and corrected them likewise. That changed their energies by −0.11 eV at +2, +0.02 eV at +1 and +0.09 eV at 0. HSE06 wasn't run in that cell, and its energies at those charges are given the same changes. A still larger cell might move a level by up to as much again, either way. Any other charge takes the change of the nearest one that was repeated.", "No negative state was found to be stable in the gap.", "The defect's own relaxation in HSE06 gained 0.02 eV at +2, 0.01 eV at +1, 0.02 eV at 0, 0.02 eV at −1 and 0.03 eV at −2.", "Of that relaxation, 0.07 eV is the correction for the cell's size, mostly for the ions' polarisation beyond it. The motion and its forces are only those within the cell. By the forces that set off that motion, the phonons' mean energy is 56 meV. That makes the band 0.35 eV wide at half its height in the cold, and 0.39 eV at 300 K. The two states' parabolas cross 1.3 eV up, which is the classical barrier to capture without light. Any error in HSE06's gap passes into these energies. Stiff modes rule the phonons' mean energy, and far softer ones the atoms' motion, so that Huang–Rhys factor can't be trusted. This isn't the light of a transition within Pt's own d or f shells, which wasn't calculated. This hybrid's light, as it's calculated here, wasn't checked against measurement.", "Where Pt has a partly filled d or f shell, its levels are less sure, since its starting structures and spins come from semilocal functionals, and a hybrid too can misplace such a shell.", "The charge +1 is stable by only 0.10 eV, which is within this method's error, so it may not be stable at all."], "on DD-RSH-CAM": ["Our DFT code then relaxed the perfect cell and five of the defect's structures in DD-RSH-CAM, on the same lattice. The perfect cell's atoms hardly moved. The valence-band top is the perfect cell's highest level, moved by DD-RSH-CAM's step from its k-point to the true top, and the gap of 2.4 eV is DD-RSH-CAM's by our DFT code. DD-RSH-CAM's share of exact exchange falls from 100% at short range to 15% at long range, which is the inverse of the crystal's electronic permittivity, and is half way between at 0.3 Å.", "At each structure's end our DFT code searched for a lower electronic state, with the net spin free. The atoms were held in that search, so it can miss a state that is lower only once they have moved. For the states that count it found none more than 0.03 eV lower.", "With r²SCAN, VASP also relaxed the states that are stable or nearly so in a larger supercell, of 144 atoms whose images lie 12.7 Å apart, and corrected them likewise. That changed their energies by −0.11 eV at +2, +0.02 eV at +1 and +0.09 eV at 0. DD-RSH-CAM wasn't run in that cell, and its energies at those charges are given the same changes. A still larger cell might move a level by up to as much again, either way. Any other charge takes the change of the nearest one that was repeated.", "As the Fermi level rises through the gap, the defect's charge goes from +2 to +1, then 0. (+2/+1) lies 1.97 eV above the valence-band top and 0.48 eV below the conduction-band bottom. (+1/0) lies 2.16 eV above the valence-band top and 0.29 eV below the conduction-band bottom. No negative state was found to be stable in the gap.", "That puts (+2/+1) 0.33 eV and (+1/0) 0.09 eV below HSE06's conduction-band bottom.", "In DD-RSH-CAM some of the charge is in a band at a charge of −1, so that state is left out.", "The defect's own relaxation in DD-RSH-CAM gained 0.02 eV at +2, 0.01 eV at +1, 0.01 eV at 0 and 0.02 eV at −2.", "At a charge of +1 the defect can capture a hole from the valence-band top, which frees 1.97 eV. The atoms then move, by 3.7 amu^½ Å in mass-weighted distance, and give 0.38 eV to phonons, so the emission peaks at 1.58 eV. Of that relaxation, 0.07 eV is the correction for the cell's size, mostly for the ions' polarisation beyond it. The motion and its forces are only those within the cell. By the forces that set off that motion, the phonons' mean energy is 56 meV. That makes the band 0.34 eV wide at half its height in the cold, and 0.39 eV at 300 K. The two states' parabolas cross 1.6 eV up, which is the classical barrier to capture without light. Any error in DD-RSH-CAM's gap passes into these energies. Stiff modes rule the phonons' mean energy, and far softer ones the atoms' motion, so that Huang–Rhys factor can't be trusted. This isn't the light of a transition within Pt's own d or f shells, which wasn't calculated. This hybrid's light, as it's calculated here, wasn't checked against measurement.", "Where Pt has a partly filled d or f shell, its levels are less sure, since its starting structures and spins come from semilocal functionals, and a hybrid too can misplace such a shell.", "The charge +1 is stable by only 0.10 eV, which is within this method's error, so it may not be stable at all."]}, "run_times": ["HSE06 single point, with a search for lower states, in our DFT code (72 atoms): 85 s on 8 vCPUs (AMD EPYC).", "HSE06 relaxation, with a search for lower states, in our DFT code, 6 runs (72 atoms): 34 to 535 s each on 8 vCPUs (AMD EPYC, Intel Xeon).", "HSE06 band edges of the host in our DFT code (2 atoms): 5 s on 16 vCPUs (AMD EPYC).", "DD-RSH-CAM single point, with a search for lower states, in our DFT code (72 atoms): 107 s on 8 vCPUs (AMD EPYC).", "DD-RSH-CAM relaxation, with a search for lower states, in our DFT code, 6 runs (72 atoms): 48 to 558 s each on 8 vCPUs (AMD EPYC, Intel Xeon).", "DD-RSH-CAM band edges of the host in our DFT code (2 atoms): 7 s on 16 vCPUs (AMD EPYC).", "HSE06 single point, with a search for lower states, in our DFT code (72 atoms): 11 s on one H200.", "DD-RSH-CAM single point, with a search for lower states, in our DFT code (72 atoms): 11 s on one H200.", "HSE06 single point of a reference in our DFT code, 2 runs (1 to 4 atoms): 16 s each on 8 vCPUs (AMD EPYC).", "r²SCAN single point, with a search for lower states, in our DFT code, 4 runs (72 atoms): 28 to 98 s each on 8 vCPUs (AMD EPYC, Intel Xeon).", "r²SCAN single point of a reference in our DFT code, 2 runs (1 to 4 atoms): 3 to 4 s each on 8 vCPUs (AMD EPYC).", "G₀W₀ of the host in our DFT code (2 atoms): 6 s on 16 vCPUs (AMD EPYC).", "G₀W₀ of a doped supercell in our DFT code, 2 runs (72 atoms): 26 to 32 s each on 16 vCPUs (AMD EPYC, Intel Xeon)."]}